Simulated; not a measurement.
{"formula": "TlGaUCl6", "space_group": "P-31c", "property": "orbital make-up of the electronic states", "method": {"name": "r²SCAN+U (U = 1 eV on uranium), with Löwdin's projections of the states", "program": "dft", "known_error": "We haven't tested it with a U on an f shell, and without a U another choice of orbitals often changes a share by 10 to 60% of itself, and typically moves a centre by 0.1 eV, or by 0.3 for an early metal's d and 0.7 for a metal's p."}, "notes": ["The DFT code projects the states on free atoms' orbitals, made orthogonal by Löwdin's method, and our own script averages over energy, so counts and shares are approximate.", "A shell's centre is the mean energy of the middle 80% of its filled states, over all its element's atoms, and its marks are the means around their 10% and 90% points. Its count includes its share of the bonds, so a formally empty shell has one too.", "Energies are from the valence-band top, and states are counted down to −12 eV, or −17 for Tl 6s, Tl 6p, Ga 4s, Ga 4p, U 6d and Cl 3p. A shell may have gaps between its marks, so its centre is a mean and needn't be a level. Weight in a distant band can pull a mark far out, and the centre too.", "The U lowers the filled states of the shell that it acts on and raises the empty ones, so these figures depend on its size.", "In reality the 5f states of U are much changed by spin–orbit coupling and by correlation, which are left out, so their figures are only a rough guide.", "The shares of the highest filled and the lowest empty state are means over any states that are degenerate with them. Those within 0.3 eV can differ, since a flatter band nearby can outweigh that state.", "The rest of the states lies in shells that aren't named, such as most elements' outer s, or in no orbital, as between the atoms. Most metals' empty p shells aren't projected on, so their neighbours' counts and shares take in part of that weight.", "The d shell of U is wide enough to take in part of the neighbours' states, so its weight in the filled states can be too high.", "These states are calculated without spin–orbit coupling, which would split Tl 6p.", "The remaining notes are on the crystal's structure and ground state.", "The ground state's moments on uranium are the spins alone, without the orbital moments that spin–orbit coupling brings. The real moments on uranium, and their order, may be quite different, or they may vanish.", "In our tests on UO₂, CeO₂ and CeF₃, the gap in r²SCAN+U was about 1 to 3 eV too narrow (against the measured gaps in Chen and Kaltsoyannis, J. Phys. Chem. C 126, 11426, 2022; Lukens et al., Chemical Science, 2023; and Itoh et al., Journal of Luminescence, 2009).", "With spin–orbit coupling a gap in r²SCAN+U is usually too narrow, so it needn't be nearer the real one than the gap without.", "r²SCAN+U can choose the wrong magnetic order, or give one to a crystal that really has none."], "caution": "The crystal's structure or ground state is in some doubt; see the notes after the results.", "values": {"filled_shells": {"Tl 6s": {"electrons_per_atom": 2.0, "centre_eV": -3.94, "lower_mark_eV": -5.2, "upper_mark_eV": -1.6}, "Tl 6p": {"electrons_per_atom": 0.6, "centre_eV": null, "lower_mark_eV": null, "upper_mark_eV": -2.3}, "Ga 4s": {"electrons_per_atom": 2.0, "centre_eV": -2.79, "lower_mark_eV": -5.0, "upper_mark_eV": -0.7}, "Ga 4p": {"electrons_per_atom": 0.8, "centre_eV": null, "lower_mark_eV": null, "upper_mark_eV": -2.5}, "U 6d": {"electrons_per_atom": 2.1, "centre_eV": null, "lower_mark_eV": null, "upper_mark_eV": -2.5}, "U 5f": {"electrons_per_atom": 2.7, "centre_eV": -1.13, "lower_mark_eV": -2.8, "upper_mark_eV": -0.3}, "Cl 3p": {"electrons_per_atom": 5.3, "centre_eV": -2.85, "lower_mark_eV": -4.1, "upper_mark_eV": -1.9}}, "shares_within_0.3_eV_of_the_valence_band_top_percent": {"U 5f": 56, "Cl 3p": 28, "Ga 4s": 11, "Tl 6s": 2, "U 6d": 1, "Tl 6p": 1, "the rest": 1}, "shares_within_0.3_eV_of_the_conduction_band_bottom_percent": {"U 5f": 86, "Cl 3p": 11, "Tl 6p": 1, "the rest": 2}, "shares_of_the_highest_filled_state_percent": {"U 5f": 43, "Cl 3p": 36, "Ga 4s": 14, "Tl 6s": 5, "U 6d": 1, "the rest": 1}, "shares_of_the_lowest_empty_state_percent": {"U 5f": 87, "Cl 3p": 9, "Tl 6p": 2, "the rest": 2}, "other_spins_edge_below_the_valence_band_top_eV": 0.59, "other_spins_edge_above_the_conduction_band_bottom_eV": 0.91, "top_and_bottom_have_opposite_spins": false}, "structure": {"cell": {"a": 7.46, "c": 12.837}, "sites": [["Tl", "2b", 0, 0, 0], ["Ga", "2c", "1/3", "2/3", 0.25], ["U", "2d", "2/3", "1/3", 0.25], ["Cl", "12i", 0.0356, 0.384, 0.6324]], "relaxed_in": "r²SCAN+U (U = 1 eV on uranium)", "starting_structure": "a calculated one from the Alexandria database"}, "ground_state": {"method": "r²SCAN+U", "program": "dft", "energy_above_hull_meV_per_atom": 122, "magnetic_order": "ferromagnetic", "kind_of_order_is_decided_in_this_method": false}, "notes_on_the_results": {"notes": ["Part of Tl 6p lies far down, among the s bands, which pull its lower mark down to −14.9 eV, and can pull its centre too, which comes out at −5.30 eV, so neither is given as a value.", "Part of Ga 4p lies far down, among the s bands, which pull its lower mark down to −14.9 eV, and can pull its centre too, which comes out at −4.96 eV, so neither is given as a value.", "Part of U 6d lies far down, among the s bands, which pull its lower mark down to −15.2 eV, and can pull its centre too, which comes out at −5.62 eV, so neither is given as a value.", "The remaining notes are on the crystal's structure and ground state.", "The magnetic order is undecided, since the lowest states are too close to rank with confidence. The spins lie 7.5 Å or more apart and hardly couple, so they would be paramagnetic at all but the lowest temperatures.", "The gap depends on the order: in r²SCAN+U and on the same k-points, another state, with opposed spins and no net moment, has a gap that is 0.13 eV wider.", "The electrons with a U may settle in several states, and this is the lowest that a search found in this cell."]}, "run_times": {"this_property": ["r²SCAN+U single point with density of states (18 atoms, 48 k-points, 405-point k-mesh for the density of states, spin-polarised): 82 s on 16 vCPUs (Intel Xeon)."]}}